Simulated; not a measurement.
{"reaction": "TiCl2(NMe2)2 → TiCl(NMe2)2 + Cl", "what": "Loss of Cl from dichlorobis(dimethylamido)titanium as a radical, in the gas", "ligands": {"NMe2": "dimethylamido"}, "about": "Each species is calculated as one uncharged molecule in vacuum, in its lowest form found, whatever its form in a real solid, liquid or vapour. Molecules are chosen to fill series, and some have never been made.", "series": ["Loss of Cl from MCl2(NMe2)2 as a radical, in the gas", "Loss of X from Ti(NMe2)2X2 as a radical, in the gas", "Loss of Cl from TiCl2Z2 as a radical, in the gas", "Loss of Cl from TiClₙ(NMe2)₄₋ₙ as a radical, in the gas"], "method": {"program": "The DFT code, in Gaussian basis sets, with all electrons and scalar relativity (X2C).", "structures": "Shapes, conformers and spins were searched with the learned potential OrbMol-v2. The lowest few of each spin were then relaxed in PBE0-D3(BJ), which also gave the harmonic vibrations. That used x2c-TZVPPall on C and H, and the energies' basis on other atoms.", "energies": "Single points on those structures, each with a search for lower electronic states, in x2c-TZVPPall (quadruple zeta from K on) with added diffuse functions, and with no counterpoise correction. Open shells are unrestricted, and so is a singlet where that lowers it. Each species has the spin that is lowest in ωB97M-V, which is the main method. ωB97M(2) is a double hybrid. Its second-order term can fail badly for a partly filled d shell, above all in the first row.", "CCSD(T)": "On restricted Hartree–Fock orbitals, in x2c-TZVPPall, plus MP2's change on going to x2c-QZVPPall with added diffuse functions. Hf to Hg instead have cc-pwCVTZ-PP and cc-pwCVQZ-PP, with core potentials. The valence is correlated, with any shells just under it, and the rest is frozen. It isn't extrapolated to a complete basis.", "thermal_terms": "An ideal gas at 1 bar, of rigid rotors with PBE0-D3(BJ)'s unscaled harmonic vibrations. The entropy of modes under about 100 cm⁻¹ is damped by Grimme's formula. Only one conformer counts, so entropies and free energies of floppy molecules are rough. All the methods share these terms, and the spin–orbit shift.", "charges_and_bond_orders": "Intrinsic charges and spin populations come from the DFT code's own form of intrinsic atomic orbitals, and bond orders are Wiberg–Mayer indices in similar orbitals.", "spin_orbit_coupling": "Only degenerate radicals' first-order lowering is counted, from their PBE0 orbitals, or for a free atom from the DFT code's built-in PBE atom."}, "check_against_measurements": "On 30 measured transition metals' bond enthalpies (nearly all to F, Cl or methyl, and none of them to Zr or Hf), ωB97M-V is off by a mean of 18 kJ/mol (4.8%), and passes the marks that were set beforehand. Its changes between like molecules are 23% off, and 47 of the 49 clear ones have the right sign. The other methods' mean errors are PBE0-D3(BJ) 3.7%, r²SCAN-D4 6.2%, ωB97M(2) 5.3%, CCSD(T) 3.8% on 25. CCSD(T)'s leaves out 1 case with a free Cu atom or opposed spins, withheld by a rule made after this check showed that such values can be far off.", "check_of_the_search": "Of 139 random reactions that were searched again, with 2.5 times the effort and other random starts, 0 of 263 species and 2 of 32 saddles came out over 4 kJ/mol lower. The largest fall in a barrier was 41 kJ/mol (13%). The reaction enthalpies moved by a mean of 0.1 kJ/mol (0.04%). That leaves out 1 whose repeat hadn't ended.", "products_less_reactants": {"enthalpy_at_298_K_kJ_per_mol": {"ωB97M-V": 425.7, "PBE0-D3(BJ)": 434.5, "r²SCAN-D4": 461.6, "ωB97M(2)": 450.0, "CCSD(T)": 448.7}, "agreement": "The 5 values agree on its sign. They span 36 kJ/mol, or 8% of ωB97M-V's.", "its_parts_kJ_per_mol": {"ωB97M-V electronic energy": 433.0, "spin–orbit shift": -3.7, "PBE0-D3(BJ) zero-point energy": -6.2, "heating to 298 K": 2.6}, "PBE0-D3(BJ)_entropy_at_298_K_J_per_mol_K": 139, "ωB97M-V_Gibbs_energy_at_1_bar_kJ_per_mol": {"298 K": 384, "500 K": 356, "700 K": 328}, "D3(BJ)_dispersion's_part_of_PBE0's_value_kJ_per_mol": 13.0}, "the_broken_bond_in_PBE0-D3(BJ)": {"ligand": "Cl", "distances_Å": {"Ti–Cl": 2.241}, "bond_order": 0.83, "relaxed_force_constant_N_per_m": 204, "ligand's_intrinsic_charge_e": -0.47, "ligand's_Bader_charge_e": -0.65, "electronic_energy_to_part_the_unrelaxed_fragments_kJ_per_mol": 473, "their_relaxation_afterwards_kJ_per_mol": {"the rest": -31, "the ligand": 0}}, "ceilings_on_the_rate": {"method": "A rough ceiling, as no path was searched: the equilibrium constant, times the rate at which the two products would rejoin if every collision of hard spheres 5 Å across did so, and at most kT/h. A barrier to rejoining, a change of spin or the need to line up makes the real rate lower, perhaps by powers of ten. It's the forward rate alone, in the high-pressure limit, so a small molecule at a reactor's pressure can be far slower, and a surface far faster. The rates aren't checked against measurements, and an error of 10 kJ/mol changes one 8-fold at 300 °C. The methods share their entropies, whose error can be tenfold too, and isn't in the spread.", "200 °C": {"log10_of_the_rate_per_s": {"ωB97M-V": -29.9, "PBE0-D3(BJ)": -30.8, "r²SCAN-D4": -33.8, "ωB97M(2)": -32.5, "CCSD(T)": -32.4}, "spread_across_methods_in_powers_of_ten": 4.0, "in_ωB97M-V": {"set_by": "the products' parting", "ΔH_kJ_per_mol": 426, "log10_of_the_prefactor_of_exp(−ΔH/RT)_per_s": 17.1}}, "300 °C": {"log10_of_the_rate_per_s": {"ωB97M-V": -21.7, "PBE0-D3(BJ)": -22.5, "r²SCAN-D4": -25.0, "ωB97M(2)": -23.9, "CCSD(T)": -23.8}, "spread_across_methods_in_powers_of_ten": 3.3, "in_ωB97M-V": {"set_by": "the products' parting", "ΔH_kJ_per_mol": 426, "log10_of_the_prefactor_of_exp(−ΔH/RT)_per_s": 17.1}}, "400 °C": {"log10_of_the_rate_per_s": {"ωB97M-V": -16.0, "PBE0-D3(BJ)": -16.6, "r²SCAN-D4": -18.7, "ωB97M(2)": -17.9, "CCSD(T)": -17.7}, "spread_across_methods_in_powers_of_ten": 2.8, "in_ωB97M-V": {"set_by": "the products' parting", "ΔH_kJ_per_mol": 426, "log10_of_the_prefactor_of_exp(−ΔH/RT)_per_s": 17.1}}}, "species": [{"species": "TiCl2(NMe2)2", "name": "dichlorobis(dimethylamido)titanium", "formula": "C4H12Cl2N2Ti", "spin": "singlet", "starts_relaxed": {"by the learned potential": 32, "by DFT, until clearly higher": 2}, "in_PBE0-D3(BJ)": {"bonds_to_the_centre": [{"ligand": "Cl", "count": 1, "distances_Å": {"Ti–Cl": 2.241}, "bond_order": 0.83, "relaxed_force_constant_N_per_m": 204, "ligand's_intrinsic_charge_e": -0.47}, {"ligand": "Cl", "count": 1, "distances_Å": {"Ti–Cl": 2.23}, "bond_order": 0.88, "relaxed_force_constant_N_per_m": 209, "ligand's_intrinsic_charge_e": -0.44}, {"ligand": "NMe2", "count": 2, "distances_Å": {"Ti–N": 1.848}, "bond_order": 1.14, "relaxed_force_constant_N_per_m": 366, "ligand's_intrinsic_charge_e": -0.17}], "angles_degrees": {"Cl–Ti–Cl": [113], "Cl–Ti–N": [108, 109, 110, 111], "N–Ti–N": [105]}, "centre's_charge_e": {"intrinsic": 1.25, "Bader": 2.07}, "dipole_moment_D": 4.34, "highest_filled_level_eV": -6.96, "orbital_gap_eV": 5.06, "zero_point_energy_kJ_per_mol": 437.5, "entropy_at_298_K_J_per_mol_K": 497, "strongest_harmonic_infrared_bands_[cm⁻¹,km/mol]": [[473, 142], [622, 81], [986, 193], [1302, 78], [2998, 276]], "atoms_Å": "Ti 0.000 0.000 0.000; Cl 2.239 -0.032 0.086; Cl -0.797 1.522 -1.422; C -0.073 -2.800 0.277; N -0.664 -1.674 -0.411; C -1.681 -2.039 -1.367; H 0.684 -2.467 0.991; H 0.415 -3.481 -0.430; H -0.834 -3.365 0.829; H -1.270 -2.704 -2.137; H -2.081 -1.152 -1.856; H -2.507 -2.566 -0.874; C -0.195 1.663 2.193; N -0.632 0.377 1.698; C -1.465 -0.347 2.619; H 0.434 2.174 1.457; H 0.398 1.553 3.109; H -1.051 2.316 2.403; H -2.374 0.221 2.854; H -0.939 -0.535 3.563; H -1.762 -1.303 2.191"}}, {"species": "TiCl(NMe2)2", "name": "chlorobis(dimethylamido)titanium", "formula": "C4H12ClN2Ti", "spin": "doublet", "⟨S²⟩_in_ωB97M-V": 0.754, "starts_relaxed": {"by the learned potential": 32, "by DFT, until clearly higher": 1}, "in_PBE0-D3(BJ)": {"bonds_to_the_centre": [{"ligand": "Cl", "count": 1, "distances_Å": {"Ti–Cl": 2.256}, "bond_order": 0.81, "relaxed_force_constant_N_per_m": 191, "ligand's_intrinsic_charge_e": -0.52}, {"ligand": "NMe2", "count": 2, "distances_Å": {"Ti–N": 1.889}, "bond_order": 1.02, "relaxed_force_constant_N_per_m": 319, "ligand's_intrinsic_charge_e": -0.31}], "angles_degrees": {"Cl–Ti–N": [120], "N–Ti–N": [120]}, "centre's_charge_e": {"intrinsic": 1.13, "Bader": 1.75}, "centre's_intrinsic_spin_population": 1.11, "dipole_moment_D": 3.39, "highest_filled_level_eV": -5.44, "orbital_gap_eV": 4.35, "zero_point_energy_kJ_per_mol": 431.3, "entropy_at_298_K_J_per_mol_K": 471, "strongest_harmonic_infrared_bands_[cm⁻¹,km/mol]": [[611, 117], [989, 254], [1296, 97], [2984, 387], [3026, 132]], "atoms_Å": "Ti 0.000 0.000 0.000; Cl -1.241 -1.099 1.530; C 0.335 2.388 1.614; N 0.482 1.801 0.302; C 0.975 2.740 -0.672; H 1.298 2.748 2.000; H -0.358 3.240 1.596; H -0.056 1.657 2.326; H 1.019 2.291 -1.666; H 0.319 3.619 -0.741; H 1.981 3.099 -0.417; C 1.585 -0.471 -2.487; N 0.552 -0.887 -1.574; C -0.052 -2.144 -1.954; H 2.066 0.448 -2.146; H 2.367 -1.236 -2.574; H 1.187 -0.291 -3.495; H 0.694 -2.948 -1.999; H -0.818 -2.441 -1.234; H -0.529 -2.074 -2.941"}}, {"species": "Cl", "name": "chlorine atom", "formula": "Cl", "smiles": "[Cl]", "spin": "doublet", "⟨S²⟩_in_ωB97M-V": 0.752}], "run_times": ["search over shapes, conformers and spins, with the learned potential OrbMol-v2, 2 runs (20 to 21 atoms): 159 to 182 s each on 4 vCPUs (AMD EPYC).", "PBE0-D3(BJ) relaxations and vibrations, in the DFT code, 2 runs (20 to 21 atoms): 512 to 561 s each on 8 vCPUs (AMD EPYC).", "single points in four functionals, with PBE0's charges and bond orders, in the DFT code, 2 runs (20 to 21 atoms): 209 to 344 s each on 8 vCPUs (AMD EPYC).", "PBE0-D3(BJ) relaxations and vibrations, in the DFT code (1 atoms): 5 s on 4 vCPUs (Intel Xeon).", "single points in four functionals, with PBE0's charges and bond orders, in the DFT code (1 atoms): 7 s on 4 vCPUs (Intel Xeon).", "CCSD(T) in a triple-zeta basis, and MP2 in a quadruple-zeta one, in the DFT code (21 atoms): 551 s on 32 vCPUs (AMD EPYC).", "CCSD(T) in a triple-zeta basis, and MP2 in a quadruple-zeta one, in the DFT code (20 atoms): 65 s on one H200.", "CCSD(T) in a triple-zeta basis, and MP2 in a quadruple-zeta one, in the DFT code (1 atoms): 4 s on 4 vCPUs (AMD EPYC).", "PBE0-D3(BJ) single points of the two unrelaxed fragments, in the DFT code (20 atoms): 22 s on 8 vCPUs (AMD EPYC)."]}